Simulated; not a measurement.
{"formula": "CdGa2Se4", "space_group": "I-4", "property": "band gap under pressure", "method": {"name": "r²SCAN+rVV10, from cells of slightly less and more volume with the shape and atoms relaxed, at 0 K", "program": "dft", "known_error": "In our tests of r²SCAN on nine mostly stiff crystals without moments, the gap's dE/d ln V was on average 1.0 eV from the measured one and its dE/dP 7 meV per GPa, though a soft crystal's error per GPa can be many times that."}, "notes": ["The remaining notes are on the crystal's structure and ground state.", "The gap in r²SCAN+rVV10 is typically 20 to 30% too narrow, by our tests."], "caution": "The crystal's structure or ground state is in some doubt; see the notes after the results.", "values": {"gap_slope_with_pressure_meV_per_GPa": 50.4, "gap_slope_with_log_volume_eV": -2.08, "least_direct_gap_slope_with_log_volume_eV": -2.08, "hydrostatic_bulk_modulus_GPa": 41.1}, "measured": ["The measured bulk modulus is 41.5 GPa (quoted by Gomis et al., Journal of Applied Physics, 2013).", "Crystals usually soften as they warm, so a modulus that is measured at room temperature tends to lie below the true one at 0 K.", "Measured: bulk modulus 41.5 GPa (experimental value quoted from Grzechnik et al.)."], "structure": {"cell": {"a": 5.764, "c": 10.745}, "sites": [["Cd", "2a", 0, 0, 0], ["Ga", "2b", 0, 0, 0.5], ["Ga", "2c", 0, 0.5, 0.25], ["Se", "8g", 0.2399, 0.2251, 0.3611]], "relaxed_in": "r²SCAN+rVV10", "starting_structure": "a measured one from the Crystallography Open Database"}, "ground_state": {"method": "r²SCAN+rVV10", "program": "dft", "energy_above_hull_meV_per_atom": 0, "band_gap_eV": 1.96, "magnetic_order": "none"}, "notes_on_the_results": {"notes": ["With 2% less and more volume (steps of 0.02 in ln V), and the shape and atoms relaxed, the pressure changes by +0.86 and −0.78 GPa, which is a bulk modulus of 41.1 GPa. Each 1% of volume changes a by 0.38% and c by 0.24%.", "The r²SCAN+rVV10 gap changes by +40 meV when squeezed and by −43 meV when stretched, so dE/d ln V is −2.08 eV and dE/dP is 50.4 meV per GPa.", "The gap stays direct, so the least direct gap has nearly the same slope.", "The remaining notes are on the crystal's structure and ground state.", "Only estimates put some other structures of this formula higher, so one may still be lower. They rest partly on a stored DFT result in the DFT code's r²SCAN+D4, shifted by a fit to the scale of the DFT code's r²SCAN+rVV10, and partly on a structure that a learned potential relaxed, and DFT didn't."]}, "run_times": {"this_property": ["r²SCAN+rVV10 relaxation in a fixed cell, 5 runs (7 atoms, 245 k-points): from 7 s (1 step) to 18 s (4 steps) on 16 vCPUs (AMD EPYC), summing to 61 s.", "r²SCAN+rVV10 single point with band energies, 3 runs (7 atoms, 4×4×4 k-mesh, bands at 44 k-points): 13 s each on 4 vCPUs (AMD EPYC), summing to 39 s.", "Together these used 19 vCPU-minutes."]}}